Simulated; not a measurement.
{"formula": "YScPdZn", "space_group": "P4mm", "property": "optical response and colour of a metal", "method": {"name": "r²SCAN", "program": "dft", "known_error": "In our tests on 21 metals, its reflectance near 633 nm missed the measured one by 4 percentage points in the median, but by 19 to 28 in copper, TiN and AuAl₂, and in an earlier test by 38 in VN."}, "notes": ["The spectrum is that of independent particles, without local fields or spin–orbit coupling. The free electrons' damping isn't calculated, but taken as 0.1 eV. The transitions between bands are smeared by 0.1 eV, and their lifetimes, which would smooth peaks and dips, are left out.", "A reflectance is a flat surface's at normal incidence, and the colour is that of its mirror reflection in daylight. They and ε are means over polarisations. The film is free-standing and has that mean ε, and the sunlight is AM1.5G. The sphere is far smaller than the wavelength, and a value for a range is a mean over photon energy.", "The lowest plasmon is taken as the first energy at which ε₁ rises through zero with an ε₂ under 2, or under 5 if that zero is sharp. The strongest peak of energy loss can lie far higher. Over 8 eV ε₁ often grazes zero, so the plasmon can be many eV wide, and another zero could have counted. Its energy hasn't been tested against measurement."], "structure": {"cell": {"a": 3.424, "c": 6.834}, "sites": [["Y", "1a", 0, 0, 0], ["Sc", "1a", 0, 0, 0.4904], ["Pd", "1b", 0.5, 0.5, 0.2756], ["Zn", "1b", 0.5, 0.5, 0.7166]], "relaxed_in": "r²SCAN", "starting_structure": "a calculated one from the Alexandria database"}, "values": {"unscreened_plasma_energy_of_free_electrons_eV": 4.43, "least_unscreened_plasma_energy_over_polarisations_eV": 3.94, "polarisation_of_plasmon_and_onset": "across c", "lowest_plasmon_eV": 12.3, "interband_onset_eV": null, "reflectance_percent": {"450 nm": 37, "550 nm": 46, "633 nm": 56, "650 nm": 58}, "permittivity_at_633_nm": {"ε1": -5.5, "ε2": 10}, "interband_ε2": {"0.5 eV": 61, "0.75 eV": 38, "1 eV": 33, "1.25 eV": 22, "1.5 eV": 16, "2 eV": 9.4, "3 eV": 7.7, "5 eV": 9.3}, "plasmonic_quality_−ε1/ε2_at_633_nm": 0.55, "colour_CIELAB": {"L*": 74, "a*": 5, "b*": 12, "C*": 13}, "sunlight_absorbed_by_an_opaque_piece_percent": 41, "daylight_through_a_10_nm_film_percent": 44, "width_of_hyperbolic_range_eV": 0.0, "absorption_of_a_small_sphere_in_water_um2_per_um3": {"400 to 700 nm": 26, "700 to 1350 nm": 6.3}, "mean_interband_ε2_from_800_to_2500_nm": 32}, "ground_state": {"method": "r²SCAN", "program": "dft", "energy_above_hull_meV_per_atom": 20, "magnetic_order": "none"}, "notes_on_the_results": {"notes": ["The free electrons' plasma energy is 4.43 eV (4.7 across c and 3.9 along c). The plasmon is given for light polarised across c, where the crystal conducts best. That polarisation's ε₁ first rises through zero at 2.50 eV, but with an ε₂ of 8.0 that is too damped to count as a plasmon. The lowest zero that is sharp, or has little loss, is the plasmon at 12.30 eV.", "Up to 8 eV, the mean ε₂ of the transitions between bands has a local peak of 11 at 4.7 eV. For light polarised across c, the ε₂ of the transitions between bands is already over 1 at 0.3 eV, the lowest energy that is looked at, so no onset is given. A clear window, in which it stays under 1 just above the plasmon, is looked for only where the plasmon lies under 5 eV.", "At 633 nm, depending on the polarisation, it reflects 53% across c and 62% along c, a contrast of 9 points.", "The absorption of a small sphere of it in water has no strong, clear peak between 0.5 and 5 eV, but rises to 54 μm² per μm³ by 5 eV. The sphere's plasmon needs ε₁ near −3.5 and a small ε₂.", "From 4.66 eV to 4.81 eV, ε₁ is negative for one polarisation and positive for another. But to count as hyperbolic it has to be larger in size than ε₂ in both, and no such range is 0.05 eV wide. Within that stretch it comes nearest at 4.72 eV, where ε is −0.89 + 11i across c and 0.92 + 10i along c."]}, "run_times": {"this_property": ["r²SCAN single point with independent-particle optics (4 atoms, 810 k-points, 405-point k-mesh for the optics, 67 bands, k·p interpolation between the k-points): 28 s on 4 vCPUs (AMD EPYC)."]}}